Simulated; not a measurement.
{"formula": "ZnGa2O4", "space_group": "Fd-3m", "property": "thermal expansion", "method": {"name": "the quasi-harmonic approximation to first order (Grüneisen's relation), by finite displacements in r²SCAN", "program": "The DFT code for the forces and stresses, with our own scripts for the phonons and their sums", "known_error": "In our test of r²SCAN on 31 insulators without moments, mostly simple and all bonded in three dimensions, the mean coefficient near 300 K was typically 9% from the measured one, and nine in ten were within 20%."}, "notes": ["The phonons are frozen waves at one special wavevector, in a supercell of 28 atoms, with the crystal pulled and pushed by up to 0.8%.", "The modes and the stiffness are kept as at 0 K, so above 300 K a real crystal's coefficient usually rises further than these do.", "The full quasi-harmonic approximation, which lets the crystal soften as it swells and here, as a simplification, takes each frequency as a straight line in the strain, tends to overshoot in insulators.", "In our test, a finer set of wavevectors typically moved the Grüneisen parameter of a group of modes by under 0.1, but by up to 0.4, and its mean frequency by up to 6%.", "The listed modes are at the volume of 0 K, and their Grüneisen parameters are for pressure from all sides. A single mode's is less sure than a group's, above all at a low frequency.", "Left out are defects, melting and other changes of phase, and any anharmonicity beyond the modes' shift with strain.", "A mean coefficient is over the directions, and at one temperature unless a range is named. The bulk moduli are Reuss's bound. Those at 0 and 300 K are the static lattice's at those temperatures' volumes, so they have only the softening that comes from swelling. The modes are grouped by frequency, and their Grüneisen parameters are weighted by heat capacity. Those, the thermal pressures and any compliances are at the volume of 0 K with zero-point motion, and the mean coefficient is the thermal pressure over three times the modulus there.", "The remaining notes are on the crystal's structure and ground state.", "The gap in r²SCAN is typically 20 to 30% too narrow, by our tests."], "caution": "The crystal's structure or ground state is in some doubt; see the notes after the results.", "structure": {"origin_choice": 2, "cell": {"a": 8.328}, "sites": [["Zn", "8a", 0.125, 0.125, 0.125], ["Ga", "16d", 0.5, 0.5, 0.5], ["O", "32e", 0.2616, 0.2616, 0.2616]], "relaxed_in": "r²SCAN", "starting_structure": "a calculated one from the Materials Project"}, "values": {"mean_linear_expansion_at_300_K_1e-6_per_K": 6.7, "mean_linear_expansion_by_temperature_1e-6_per_K": {"100 K": 1.9, "200 K": 5.0, "300 K": 6.7, "400 K": 7.6, "500 K": 8.1, "700 K": 8.5, "1000 K": 8.8, "1300 K": 8.9}, "mean_linear_expansion_from_300_to_1000_K_1e-6_per_K": 8.3, "fully_quasi_harmonic_expansion_at_300_K_1e-6_per_K": 6.9, "mean_gruneisen_parameter_at_300_K": 1.28, "mean_frequency_by_third_of_the_modes_cm-1": {"lowest": 176, "middle": null, "highest": 571}, "gruneisen_parameter_by_third_of_the_modes": {"lowest": 1.0, "middle": 1.5, "highest": 1.4}, "part_of_mean_expansion_by_third_of_the_modes_1e-6_per_K": {"lowest": 2.1, "middle": 2.8, "highest": 1.8}, "thermal_pressure_at_300_K_MPa_per_K": 3.9, "zero_point_swelling_percent_of_volume": 0.77, "volume_at_300_K_Å3_per_atom": 10.43, "density_at_300_K_g_per_cm3": 6.12, "static_bulk_modulus_GPa": 198, "bulk_modulus_at_0_K_GPa": 192, "bulk_modulus_at_300_K_GPa": 190, "heat_capacity_at_constant_pressure_at_300_K_J_per_K_mol_atoms": 19.0, "specific_heat_at_300_K_J_per_g_K": 0.495, "calculated_wavevectors": [{"at": "X", "modes_as_cm-1_and_gruneisen_parameter": [[121, -0.1], [121, -0.1], [125, 0.2], [125, 0.2], [170, 1.46], [170, 1.46], [171, 1.43], [171, 1.43], [181, 1.3], [181, 1.3], [220, 1.66], [220, 1.66], [242, 0.95], [242, 0.95], [263, 1.62], [263, 1.62], [322, 1.07], [322, 1.07], [338, 1.61], [338, 1.61], [378, 1.73], [378, 1.73], [394, 1.56], [394, 1.56], [403, 1.89], [403, 1.89], [474, 1.33], [474, 1.33], [497, 1.24], [497, 1.24], [531, 1.73], [531, 1.73], [543, 1.82], [543, 1.82], [551, 1.09], [551, 1.09], [565, 1.16], [565, 1.16], [630, 1.46], [630, 1.46], [682, 1.36], [682, 1.36]]}]}, "measured": ["Measured: bulk modulus 233 GPa (spinel).", "Measured: density 6.1544 g/cm³."], "ground_state": {"method": "r²SCAN", "program": "dft", "energy_above_hull_meV_per_atom": 0, "magnetic_order": "none"}, "notes_on_the_results": {"notes": ["The wavevectors were chosen by the learned potentials PET-OMAD and PET-MAD, which give 7.2 and 6.8 × 10⁻⁶/K for the mean coefficient, on structures that the potentials relaxed and DFT didn't. In our tests such a set typically missed a denser one's mean coefficient by 1%, and one time in ten by 4%.", "The middle third of the modes may lie on both sides of a gap in the spectrum, and so has no mean frequency.", "Modes with a negative Grüneisen parameter cancel under 1% of what the rest adds to the mean coefficient.", "In DFT the crystal has no imaginary mode at the wavevectors that were calculated for these numbers, near the volume that zero-point motion gives it. It is stable throughout the zone in the learned potentials PET-OMAD, PET-MAD and PET-OMat, on structures that the potentials relaxed and DFT didn't.", "A separate calculation of its harmonic spectrum, by frozen waves, found no imaginary mode at its own wavevectors.", "The remaining notes are on the crystal's structure and ground state.", "Learned potentials relaxed some other structures of this formula and put them higher, and DFT didn't calculate them, so one may still be lower."]}, "run_times": {"this_property": ["The learned potential PET-OMAD, relaxation, and quasi-harmonic phonons in supercells (14-atom unit cell): 69 s on 4 vCPUs (AMD EPYC).", "The learned potential PET-MAD, relaxation, and quasi-harmonic phonons in supercells (14-atom unit cell): 74 s on 4 vCPUs (AMD EPYC).", "The learned potential PET-OMat, relaxation, and quasi-harmonic phonons in supercells (14-atom unit cell): 73 s on 4 vCPUs (AMD EPYC).", "r²SCAN single point, 8 runs (14 atoms, 6×6×6 k-mesh): 7 to 11 s each on 4 vCPUs, summing to 69 s.", "r²SCAN single point, 8 runs (28 atoms, 60 k-points): 10 to 35 s each on 16 vCPUs, summing to 2.3 min.", "Together these used 56 vCPU-minutes."]}}